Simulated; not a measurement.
{"formula": "Pa2O4S", "space_group": "R-3m", "property": "spin–orbit splittings at the band edges", "method": {"name": "r²SCAN with spin–orbit coupling", "program": "dft", "known_error": "In our tests on 11 semiconductors with no atom heavier than tellurium, r²SCAN's split-off energies were typically 5% under the measured ones (in Carrier and Wei, arXiv:cond-mat/0403409), while its gaps are usually too narrow, and its spin splittings have had only one test against measurement (Sakano et al., arXiv:1205.3005)."}, "notes": ["The bands, and so the gap, were made self-consistent with spin–orbit coupling, with no atom moved.", "The crystal has an inversion, which with time reversal keeps every level twofold, so no band's spins are split.", "Coordinates of k are in the reciprocal axes of the conventional cell.", "The remaining notes are on the crystal's structure and ground state.", "Few compounds of Pa have been made, so a missing competing phase is likelier than usual.", "Where empty 5f levels set the gap, that in r²SCAN can be far narrower than a hybrid functional's, and we haven't tested it against measurement.", "With spin–orbit coupling a gap in r²SCAN is usually too narrow, so it needn't be nearer the real one than the gap without."], "caution": "The crystal's structure or ground state is in some doubt; see the notes after the results.", "structure": {"cell": {"a": 3.856, "c": 22.373}, "sites": [["Pa", "6c", 0, 0, 0.2369], ["O", "6c", 0, 0, 0.1385], ["O", "6c", 0, 0, 0.4234], ["S", "3a", 0, 0, 0]], "relaxed_in": "r²SCAN", "starting_structure": "a calculated one from the Alexandria database"}, "values": {"r²SCAN_gap_without_the_coupling_eV": 1.48, "r²SCAN_gap_with_the_coupling_eV": 1.2, "valence_top_at": "zone-boundary point k = (0, 0, 1.5)", "conduction_bottom_at": "near k = (0.27, 0.27, 0)", "valence_spin_splitting_meV": 0, "valence_spin_splitting_coefficient_α_eV_Å": 0, "conduction_spin_splitting_meV": 0, "conduction_spin_splitting_coefficient_α_eV_Å": 0}, "ground_state": {"method": "r²SCAN", "program": "dft", "energy_above_hull_meV_per_atom": 17, "magnetic_order": "none"}, "notes_on_the_results": {"notes": ["Without the coupling, neither edge is a threefold level that lies clear of the other bands, so no split-off energy is given.", "The remaining notes are on the crystal's structure and ground state.", "The crystal lies 17 meV per atom above another structure of this formula, one from our own calculations in space group Cmmm."]}, "run_times": {"this_property": ["r²SCAN+SOC single point with band energies (7 atoms, 100 k-points, with a search for the band edges over many further k-points): 10 s on 16 vCPUs (Intel Xeon)."]}}